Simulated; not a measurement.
{"formula": "Ba2ZnGeO", "space_group": "P2_1/m", "property": "relaxed structure and formation energy", "method": {"name": "r²SCAN+rVV10", "program": "dft"}, "notes": ["A learned potential took the relaxation's first steps, and DFT finished it. No distortion of lower symmetry was looked for, except any that an order of spins or orbitals brings, so the crystal may be unstable against one.", "The hull is built from a list of measured and predicted phases of these elements, in the same method. Most of those were relaxed by a learned potential and then loosely by DFT, which in a few left the potential's cell as it was.", "A label such as Ba1 counts that element's sites, in the structure's order.", "The formation energy is relative to bcc Ba, hcp Zn, diamond Ge and O₂ molecules.", "Our list of phases has no other structure of this formula, so none was compared.", "The gap of an oxide of Zn, Cd, In or tetravalent Sn in r²SCAN+rVV10 is often half the real one."], "caution": "Some of these results are doubtful; see the notes after them.", "structure": {"cell": {"a": 7.112, "b": 4.268, "c": 8.942, "beta": 108.22}, "sites": [["Ba", "2e", 0.1951, 0.25, 0.3864], ["Ba", "2e", 0.2118, 0.25, 0.9636], ["Zn", "2e", 0.5296, 0.25, 0.7511], ["Ge", "2e", 0.653, 0.25, 0.2947], ["O", "2e", 0.8272, 0.25, 0.8352]], "relaxed_in": "r²SCAN+rVV10", "before_relaxation": {"source": "a calculated one from the Alexandria database", "space_group": "P2_1/m", "cell": {"a": 7.207, "b": 4.341, "c": 9.123, "beta": 108.29}, "sites": [["Ba", "2e", 0.1981, 0.25, 0.3886], ["Ba", "2e", 0.2133, 0.25, 0.9631], ["Zn", "2e", 0.53, 0.25, 0.7515], ["Ge", "2e", 0.6546, 0.25, 0.2958], ["O", "2e", 0.8297, 0.25, 0.8358]]}}, "values": {"formation_energy_eV_per_atom": -1.402, "energy_above_hull_meV_per_atom": 92, "cohesive_energy_eV_per_atom": 4.01, "band_gap_eV": 0.33, "gap_is_direct": false, "least_direct_gap_eV": 0.36, "density_g_per_cm3": 5.52, "volume_Å3_per_atom": 25.78, "magnetic_order": "none", "dimensions_of_bonding": 3, "is_polar": false, "nearest_neighbours_Å": {"Zn–O": 2.01, "Zn–Ge": 2.46, "Ba–O": 2.61}, "neighbours": {"Ba1": "2 O at 2.88 Å (96° apart), 3 Zn at 3.38 Å and 4 Ge (2 at 3.45, 1 at 3.60 and 1 at 3.68 Å)", "Ba2": "3 O (1 at 2.61 and 2 at 2.86 Å), 3 Zn (1 at 3.38 and 2 at 3.39 Å) and 3 Ge (2 at 3.49 and 1 at 3.58 Å)", "Zn": "1 O at 2.01 Å and 2 Ge at 2.46 Å", "Ge": "2 Zn at 2.46 Å (120° apart) and 7 Ba at 3.45 to 3.68 Å", "O": "1 Zn at 2.01 Å and 5 Ba (1 at 2.61, 2 at 2.86 and 2 at 2.88 Å) [OZnBa₅ octahedron, uneven bonds, angles 83 to 97°]"}, "shortest_distances_of_other_pairs_Å": {"Ba–Ba": 3.82}, "lowest_mixture_of_other_formulas": [{"formula": "BaZnGe", "space_group": "P6_3/mmc", "share_of_atoms": 0.6, "formation_energy_eV_per_atom": -0.602, "structure_is_from": "the Materials Project"}, {"formula": "BaO", "space_group": "Fm-3m", "share_of_atoms": 0.4, "formation_energy_eV_per_atom": -2.831, "structure_is_from": "the Materials Project"}], "energy_above_that_mixture_meV_per_atom": 92}, "notes_on_the_results": {"notes": ["With a gap as narrow as this crystal's, r²SCAN+rVV10 can put the wrong valley lowest, as it does in Ge.", "Through its 2 O, Ba1 shares an edge with 1 Ba, and corners with 6 Ba (Ba–O–Ba 96 to 172°). Through its 3 O, Ba2 shares edges with 3 Ba, and corners with 6 Ba (Ba–O–Ba 96 to 172°). That count leaves out Zn and Ge.", "No moments survive from a start with parallel spins.", "The band gap is indirect, from Γ to a point near k = (0.5, 0.46, −0.5). The least direct gap lies at a point near k = (0.07, 0, 0). Here k is in the reciprocal axes of the conventional cell."], "on_the_method": {"known_error": "On compounds with a large volume per atom in our tests, it missed measured formation enthalpies by 0.06 eV per atom and volumes by 1.7% on average. Its competing phases and elements may have used any of our builds. Put on one zero, their energies agreed within 0.13 meV per atom in nine of ten, but about one magnetic run in fifty ended in another state."}}, "run_times": {"relaxation_and_ground_state": ["The learned potential PET-MAD, first guess at the structure, which DFT may not use (10 atoms): 12 s on 4 vCPUs (AMD EPYC).", "r²SCAN+rVV10 single point, 4 runs (10 atoms): from 8 s (50 k-points, light settings) to 16 s (144 k-points) on 4 vCPUs (AMD EPYC), summing to 52 s.", "r²SCAN+rVV10 single point (10 atoms, 192 k-points): 9 s on 16 vCPUs (AMD EPYC).", "r²SCAN+rVV10 relaxation (10 atoms, 72 k-points, 7 steps): 12 s on 16 vCPUs (AMD EPYC).", "r²SCAN+rVV10 single point with band energies (10 atoms, 96 k-points, bands at 160 k-points): 11 s on 16 vCPUs (AMD EPYC).", "r²SCAN+rVV10 single point with band energies, 2 runs (10 atoms, 96 k-points, bands at 19 k-points): 15 s each on 4 vCPUs (AMD EPYC).", "Together these used 15 vCPU-minutes."]}}